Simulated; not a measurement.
{"material": "amorphous SiO₂/largely crystalline HfO₂ with an oxide layer of 75% B and 25% Zr", "family": "dipole layers between amorphous silica and largely crystalline hafnia", "design": {"dopant": "B", "codopant": "Zr", "share": 25}, "added_cations_1e14_per_cm2": {"B": 5.44, "Zr": 1.81}, "method": "Learned potentials made this structure. NEP89 quenched the two films, and PET-MAD relaxed them, and then, with every mass set to 25 u, melted the middle of the stack at 5000 K, held it at 3200 K for 4.5 ps, cooled it to 1400 K in 9 ps and then to 100 K, and relaxed it. r²SCAN at 500 eV (PAW, Γ point, dipole correction) then relaxed it for up to 12 steps, towards 0.12 eV/Å. Atoms tagged 0 stayed where the potentials put them, and those tagged 2 moved as one body. The undoped stacks' and crystalline oxides' values were calculated beforehand in the DFT code, with the same PAW files. A threshold shift is the vacuum step of a blank, which is the same stack with a layer of HfO₂, less this stack's.", "check_against_measurements": "This method missed its check: for six elements, differences between mean shifts were 0.32 V off, where 0.25 was allowed and predicting no change gives 0.44. That supports a large change's direction, and not its size. The other quantities are unchecked. No measured shift was compared for B. No measured shift was compared for Zr.", "limits": "There is no silicon channel, gate metal or fixed charge, and the layer was put at the interface by hand. The potentials have no explicit long-range electrostatics. PET-MAD's energies favour large dipoles more than r²SCAN's do, so it probably exaggerates differences between layers. The slab's free faces can set its gap. The melt's height is fixed by an assumed volume for each oxide, which the added thickness mostly repeats.", "note": "This is one small glass. Its step scatters from glass to glass by 0.6 to 1.2 V, depending on the layer, so only the mean of many is a prediction. A state's shares are as the DFT code divides it among the atoms, and another division would give other shares.", "zero_of_the_shifts": "The blank only adds HfO₂ to HfO₂, which should shift nothing, yet its vacuum step lies 0.26 ± 0.05 V from that of the stack with no layer, for an unknown cause. So the zero of these shifts is unsure by about that much, and those from the blank were mostly more negative than the measured ones. This layer's mean shift is negative from the blank and positive from the stack with no layer, so the calculation doesn't show which way it moves a threshold.", "threshold_shift_of_all_cells_V": {"mean": -0.006, "standard_error": 0.083, "cells": 126, "mean_from_the_stack_with_no_layer": 0.252}, "r2SCAN": {"vacuum_step_hafnia_less_silica_eV": -4.094, "slab_gap_eV": 1.877, "highest_filled_state_shares": {"O": 0.94, "Si": 0.06, "Hf": 0.0, "B": 0.0, "Zr": 0.0}, "lowest_empty_state_shares": {"O": 0.4, "Si": 0.0, "Hf": 0.59, "B": 0.0, "Zr": 0.01}, "threshold_shift_V": 3.078, "largest_force_left_eV_per_angstrom": 0.083, "dopants": {"B": {"effective_coordination_number": 2.96, "oxygen_bond_angstrom": 1.373, "share_of_its_oxygens_on_Si": 0.21, "share_of_its_oxygens_on_Hf": 0.36}, "Zr": {"effective_coordination_number": 4.43, "oxygen_bond_angstrom": 2.044, "share_of_its_oxygens_on_Si": 0.33, "share_of_its_oxygens_on_Hf": 0.44}}, "Si_O_Si_bridges": 45, "oxygens_on_one_Si": 7, "O_O_bonds": 0}, "structure_from_the_learned_potentials": {"cell_angstrom": [10.5, 10.5, 29.0], "elements": "O Si O O O Si Si Si Si O O Si O O O O Si O O O O O O Si O Si O O O O O Si O O O O Si O O Si O O Si O Si Si O O O Si Si Si Si O Si Si O Si O O O Si Si O O O O O O O O O O Hf O O O Hf Hf Hf O O O Hf O O O O Hf Hf Hf Hf O Hf Hf O O O O O Hf Hf O O O Hf Hf Hf O O O O O O O Hf O O O O O O O Hf O O Hf Hf Hf O O Hf O O O O Hf O O O O O O Hf O O O O B B O O O Zr B O O O O Zr O B O B B", "tags": "100111011111110000011000110101110111101010111000010100011101000001110001222211122121211111112122112221212221222211121112211212122111221122112212111111111111111111111", "positions_angstrom": [[4.335, 10.044, 12.049], [4.524, 10.298, 5.962], [1.972, 4.996, 6.508], [3.088, 10.438, 9.841], [4.199, 5.876, 10.639], [4.011, 2.991, 12.072], [3.104, 3.962, 7.078], [0.939, 7.161, 12.316], [5.715, 9.49, 11.363], [0.595, 7.756, 10.834], [9.082, 4.007, 13.907], [0.404, 9.867, 13.081], [2.957, 1.89, 11.56], [8.729, 4.373, 11.353], [4.598, 0.019, 7.6], [3.506, 0.895, 5.299], [0.924, 6.164, 6.973], [7.426, 4.479, 6.355], [9.435, 8.549, 8.672], [2.512, 6.806, 12.458], [6.884, 0.078, 11.59], [1.912, 10.171, 6.903], [0.801, 6.593, 8.542], [9.848, 1.529, 6.306], [0.671, 8.313, 13.451], [9.011, 5.183, 12.705], [3.828, 8.836, 5.738], [7.817, 10.292, 14.856], [4.62, 3.964, 6.411], [9.203, 2.884, 15.96], [6.575, 5.461, 10.38], [10.227, 7.364, 9.499], [3.237, 8.404, 8.256], [4.585, 2.232, 13.428], [7.791, 6.168, 13.11], [4.085, 6.422, 17.688], [3.004, 0.286, 11.416], [7.57, 10.186, 7.555], [0.463, 4.278, 17.857], [2.565, 8.672, 6.782], [9.504, 9.846, 12.249], [9.697, 3.078, 6.713], [5.113, 2.658, 14.887], [6.342, 8.141, 11.953], [6.505, 7.163, 13.218], [2.15, 1.126, 6.182], [9.974, 0.565, 7.619], [9.91, 5.659, 6.589], [6.497, 2.114, 6.942], [5.081, 4.709, 9.799], [7.138, 0.727, 6.372], [8.475, 0.364, 11.481], [8.919, 4.444, 7.061], [8.658, 4.427, 8.679], [4.135, 9.626, 8.885], [8.117, 5.161, 10.032], [5.41, 9.225, 9.787], [3.835, 5.892, 12.205], [6.092, 4.233, 8.557], [1.639, 10.328, 12.152], [2.488, 2.455, 7.078], [8.942, 10.105, 8.437], [6.124, 3.7, 7.014], [1.508, 7.546, 6.299], [8.492, 1.073, 5.527], [8.962, 6.549, 10.059], [8.816, 0.328, 9.905], [10.454, 5.92, 12.686], [3.309, 4.565, 8.543], [6.03, 0.002, 5.426], [0.724, 1.404, 5.449], [4.977, 3.38, 10.835], [3.597, 2.642, 21.883], [5.348, 3.759, 22.165], [0.101, 5.169, 21.683], [5.341, 5.13, 23.634], [3.651, 3.694, 18.183], [7.078, 0.172, 19.543], [7.095, 5.396, 19.544], [7.1, 1.176, 23.274], [7.098, 10.42, 21.692], [1.922, 3.649, 16.121], [1.846, 10.38, 23.646], [5.515, 2.712, 18.044], [7.095, 7.893, 21.875], [5.336, 9.319, 20.09], [1.711, 9.278, 20.03], [8.565, 8.438, 16.163], [1.665, 8.081, 18.371], [3.492, 0.051, 19.557], [0.061, 5.528, 19.586], [1.881, 2.674, 18.444], [3.586, 5.17, 21.683], [8.796, 2.719, 18.22], [8.851, 3.758, 22.168], [8.844, 5.133, 23.635], [1.859, 1.333, 19.96], [5.414, 3.998, 19.994], [8.853, 10.38, 23.644], [5.348, 10.381, 23.648], [5.345, 9.011, 22.175], [3.685, 5.226, 19.574], [3.594, 10.418, 21.691], [3.581, 8.97, 18.283], [0.1, 2.643, 21.885], [3.591, 6.421, 23.268], [1.848, 3.76, 22.171], [0.039, 0.254, 19.602], [0.099, 10.421, 21.687], [0.094, 7.895, 21.878], [5.351, 2.323, 23.694], [1.84, 7.573, 23.698], [8.796, 6.536, 19.8], [5.308, 6.542, 19.893], [7.244, 1.504, 17.94], [3.599, 1.174, 23.274], [8.831, 1.358, 19.81], [7.03, 6.789, 18.008], [9.002, 4.017, 19.839], [1.85, 2.323, 23.701], [5.346, 7.571, 23.696], [0.289, 9.618, 17.879], [7.118, 4.028, 17.994], [7.093, 6.424, 23.264], [1.997, 6.483, 19.566], [7.09, 5.169, 21.679], [5.389, 7.988, 18.497], [8.846, 9.011, 22.171], [0.1, 1.172, 23.275], [4.972, 1.907, 16.314], [3.066, 9.969, 15.183], [8.665, 8.015, 18.109], [7.102, 2.644, 21.88], [8.841, 7.573, 23.695], [6.923, 9.299, 18.12], [1.835, 4.021, 20.038], [1.844, 9.011, 22.171], [3.593, 7.894, 21.884], [5.146, 1.24, 19.374], [1.862, 8.409, 16.316], [1.844, 5.131, 23.645], [8.849, 2.324, 23.701], [8.881, 9.314, 19.846], [0.094, 6.425, 23.268], [0.097, 1.694, 17.979], [6.845, 8.096, 14.525], [4.1, 7.801, 15.775], [8.642, 1.674, 12.436], [3.705, 6.628, 16.393], [3.05, 4.431, 15.699], [2.627, 0.935, 17.603], [5.072, 6.354, 13.223], [6.709, 2.773, 14.662], [8.266, 1.643, 14.357], [9.536, 3.982, 15.18], [4.239, 4.023, 15.272], [3.376, 4.378, 12.64], [2.81, 5.777, 15.814], [0.296, 0.272, 14.492], [1.389, 10.486, 16.223], [10.426, 4.928, 15.63], [7.754, 8.928, 15.174], [10.486, 6.971, 18.068], [3.08, 8.722, 15.662], [0.774, 4.378, 16.522]]}, "structure_after_r2SCAN": {"cell_angstrom": [10.5, 10.5, 29.0], "elements": "O Si O O O Si Si Si Si O O Si O O O O Si O O O O O O Si O Si O O O O O Si O O O O Si O O Si O O Si O Si Si O O O Si Si Si Si O Si Si O Si O O O Si Si O O O O O O O O O O Hf O O O Hf Hf Hf O O O Hf O O O O Hf Hf Hf Hf O Hf Hf O O O O O Hf Hf O O O Hf Hf Hf O O O O O O O Hf O O O O O O O Hf O O Hf Hf Hf O O Hf O O O O Hf O O O O O O Hf O O O O B B O O O Zr B O O O O Zr O B O B B", "tags": "100111011111110000011000110101110111101010111000010100011101000001110001222211122121211111112122112221212221222211121112211212122111221122112212111111111111111111111", "positions_angstrom": [[4.224, 10.025, 12.037], [4.524, 10.298, 5.962], [1.972, 4.996, 6.508], [3.065, 10.458, 9.797], [4.014, 5.862, 10.598], [3.928, 2.965, 11.94], [3.104, 3.962, 7.078], [0.827, 7.083, 12.274], [5.624, 9.5, 11.374], [0.521, 7.712, 10.816], [8.936, 3.97, 13.748], [0.274, 9.779, 12.917], [2.822, 1.856, 11.575], [8.484, 4.357, 11.249], [4.598, 0.019, 7.6], [3.506, 0.895, 5.299], [0.924, 6.164, 6.973], [7.426, 4.479, 6.355], [9.435, 8.549, 8.672], [2.388, 6.729, 12.495], [6.788, 0.098, 11.612], [1.912, 10.171, 6.903], [0.801, 6.593, 8.542], [9.848, 1.529, 6.306], [0.539, 8.258, 13.389], [8.858, 5.153, 12.569], [3.828, 8.836, 5.738], [7.761, 10.149, 14.704], [4.62, 3.964, 6.411], [9.306, 2.764, 15.712], [6.401, 5.595, 10.28], [10.17, 7.326, 9.466], [3.237, 8.404, 8.256], [4.696, 2.194, 13.186], [7.685, 6.153, 13.047], [4.197, 6.264, 17.237], [2.906, 0.257, 11.363], [7.57, 10.186, 7.555], [0.534, 4.058, 17.51], [2.565, 8.672, 6.782], [9.345, 9.756, 12.165], [9.697, 3.078, 6.713], [5.176, 2.514, 14.667], [6.225, 8.157, 11.986], [6.376, 7.095, 13.167], [2.15, 1.126, 6.182], [9.974, 0.565, 7.619], [9.91, 5.659, 6.589], [6.497, 2.114, 6.942], [4.89, 4.739, 9.655], [7.138, 0.727, 6.372], [8.373, 0.336, 11.407], [8.919, 4.444, 7.061], [8.658, 4.427, 8.679], [4.135, 9.626, 8.885], [7.934, 5.2, 9.927], [5.389, 9.224, 9.8], [3.706, 5.834, 12.158], [6.092, 4.233, 8.557], [1.513, 10.252, 12.018], [2.488, 2.455, 7.078], [8.942, 10.105, 8.437], [6.124, 3.7, 7.014], [1.508, 7.546, 6.299], [8.492, 1.073, 5.527], [8.873, 6.545, 10.016], [8.741, 0.346, 9.867], [10.322, 5.847, 12.584], [3.309, 4.565, 8.543], [6.03, 0.002, 5.426], [0.724, 1.404, 5.449], [4.812, 3.386, 10.679], [3.704, 2.459, 21.494], [5.454, 3.575, 21.775], [0.207, 4.986, 21.293], [5.447, 4.946, 23.244], [3.746, 3.496, 17.86], [7.174, -0.013, 19.154], [7.209, 5.226, 19.154], [7.206, 0.992, 22.885], [7.204, 10.236, 21.303], [2.03, 3.5, 15.794], [1.952, 10.196, 23.257], [5.62, 2.52, 17.67], [7.201, 7.71, 21.486], [5.455, 9.123, 19.695], [1.817, 9.094, 19.653], [8.693, 8.28, 15.837], [1.762, 7.895, 18.0], [3.586, -0.131, 19.151], [0.172, 5.333, 19.207], [1.984, 2.487, 18.093], [3.692, 4.986, 21.293], [8.9, 2.55, 17.855], [8.957, 3.574, 21.778], [8.95, 4.949, 23.245], [1.948, 1.167, 19.631], [5.528, 3.82, 19.621], [8.959, 10.197, 23.255], [5.454, 10.197, 23.258], [5.451, 8.827, 21.785], [3.798, 5.057, 19.176], [3.701, 10.235, 21.301], [3.681, 8.764, 17.918], [0.206, 2.459, 21.496], [3.697, 6.237, 22.879], [1.954, 3.577, 21.782], [0.138, 0.079, 19.238], [0.205, 10.237, 21.297], [0.2, 7.711, 21.489], [5.458, 2.139, 23.304], [1.946, 7.39, 23.308], [8.915, 6.344, 19.45], [5.405, 6.362, 19.473], [7.351, 1.326, 17.564], [3.705, 0.99, 22.885], [8.939, 1.175, 19.432], [7.168, 6.615, 17.642], [9.112, 3.83, 19.483], [1.956, 2.139, 23.312], [5.452, 7.387, 23.307], [0.302, 9.386, 17.574], [7.233, 3.847, 17.638], [7.199, 6.24, 22.874], [2.118, 6.292, 19.178], [7.196, 4.985, 21.289], [5.506, 7.806, 18.073], [8.952, 8.827, 21.781], [0.206, 0.988, 22.885], [4.93, 1.663, 16.03], [2.961, 9.883, 14.81], [8.808, 7.846, 17.75], [7.208, 2.46, 21.491], [8.947, 7.389, 23.306], [7.042, 9.127, 17.735], [1.918, 3.841, 19.67], [1.95, 8.827, 21.782], [3.699, 7.71, 21.494], [5.252, 1.056, 19.007], [1.861, 8.294, 15.983], [1.95, 4.947, 23.255], [8.955, 2.14, 23.312], [8.968, 9.132, 19.516], [0.2, 6.241, 22.878], [0.214, 1.467, 17.576], [6.711, 7.973, 14.531], [4.057, 7.72, 15.37], [8.651, 1.651, 12.323], [3.749, 6.51, 15.96], [3.138, 4.3, 15.367], [2.704, 0.698, 17.323], [4.963, 6.27, 13.166], [6.777, 2.617, 14.622], [8.318, 1.472, 14.217], [9.556, 3.89, 14.921], [4.389, 3.905, 15.125], [3.281, 4.305, 12.611], [2.857, 5.641, 15.404], [0.148, 0.241, 14.311], [1.342, 10.367, 15.931], [10.528, 4.779, 15.308], [7.727, 8.792, 14.997], [10.599, 6.76, 17.707], [3.036, 8.626, 15.273], [0.869, 4.2, 16.177]]}, "run_times": ["melt and quench of 2 cells with the learned potential PET-MAD, 64 runs (165 atoms): 2,003 to 8,393 s each on 4 vCPUs (AMD EPYC, Intel Xeon).", "r²SCAN relaxation, 128 runs (165 atoms): 113 to 844 s each on 16 vCPUs (AMD EPYC, Intel Xeon).", "HSE06 single point, 4 runs (165 atoms): 447 to 680 s each on 16 vCPUs (AMD EPYC, Intel Xeon)."]}